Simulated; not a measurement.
{"formula": "YMgGaSn", "space_group": "Pmmm", "property": "orbital make-up of the electronic states", "method": {"name": "r²SCAN, with Löwdin's projections of the states", "program": "our DFT code", "known_error": "In our tests on 61 crystals, our DFT code and VASP agreed within 0.05 eV on a centre and 1 point on a share nine times in ten, but another choice of orbitals often changes a share by 10 to 60% of itself, and typically moves a centre by 0.1 eV, or by 0.3 for an early metal's d and 0.7 for a metal's p."}, "notes": ["Our DFT code projects the states on free atoms' orbitals, made orthogonal by Löwdin's method, and our own script averages over energy, so counts and shares are approximate.", "A shell's centre is the mean energy of the middle 80% of its filled states, over all its element's atoms, and its marks are the means around their 10% and 90% points. Its count includes its share of the bonds, so a formally empty shell has one too.", "Energies are from the Fermi level, and states are counted down to −17 eV. A shell may have gaps between its marks, so its centre is a mean and needn't be a level. Weight in a distant band can pull a mark far out, and the centre too.", "Densities of states are of both spins, and are converged to about 5%, except beside narrow peaks and in dips. Those at the Fermi level are averaged over about 0.1 eV, so beside a steep edge they take in its tail.", "The rest of the states lies in shells that aren't named, such as most elements' outer s, or in no orbital, as between the atoms. Most metals' empty p shells aren't projected on, so their neighbours' counts and shares take in part of that weight.", "The d shell of Y is wide enough to take in part of the neighbours' states, so its weight in the filled states and at the Fermi level can be too high.", "These states are calculated without spin–orbit coupling, which would split Sn 5p."], "structure": {"cell": {"a": 4.289, "b": 4.511, "c": 4.635}, "sites": [["Y", "1a", 0, 0, 0], ["Mg", "1g", 0, 0.5, 0.5], ["Ga", "1f", 0.5, 0.5, 0], ["Sn", "1d", 0.5, 0, 0.5]], "relaxed_in": "r²SCAN", "starting_structure": "a calculated one from the Alexandria database"}, "values": {"filled_shells": {"Y 4d": {"electrons_per_atom": 2.5, "centre_eV": -2.34, "lower_mark_eV": -6.5, "upper_mark_eV": -0.4}, "Ga 4s": {"electrons_per_atom": 1.4, "centre_eV": -6.03, "lower_mark_eV": -8.6, "upper_mark_eV": -2.0}, "Ga 4p": {"electrons_per_atom": 2.3, "centre_eV": -2.63, "lower_mark_eV": -6.9, "upper_mark_eV": -0.7}, "Sn 5s": {"electrons_per_atom": 1.4, "centre_eV": -7.66, "lower_mark_eV": -9.2, "upper_mark_eV": -3.7}, "Sn 5p": {"electrons_per_atom": 3.0, "centre_eV": -2.8, "lower_mark_eV": -6.0, "upper_mark_eV": -0.9}}, "states_at_the_fermi_level_per_eV_per_atom": 0.38, "mean_states_per_eV_per_atom_in_ranges_from_the_fermi_level": {"−1.5 to 0 eV": 0.41, "−0.3 to 0 eV": 0.42, "0 to 0.3 eV": 0.34, "0 to 1.5 eV": 0.43}, "shares_at_the_fermi_level_percent": {"Y 4d": 37, "Sn 5p": 22, "Ga 4p": 19, "Ga 4s": 7, "Sn 5s": 3, "the rest": 12}, "states_at_the_fermi_level_per_eV_per_atom_of_its_element": {"Y 4d": 0.56, "Ga 4s": 0.1, "Ga 4p": 0.3, "Sn 5s": 0.046, "Sn 5p": 0.33}}, "ground_state": {"method": "r²SCAN", "program": "our DFT code", "energy_above_hull_meV_per_atom": 94, "magnetic_order": "none"}, "notes_on_the_results": {"notes": ["Within 1.5 eV of the Fermi level the density of states, per eV and atom and averaged over about 0.1 eV, is highest (0.58) at the lower end of that range. Within 1.5 eV of the Fermi level it is lowest (0.30) at −0.70 eV."]}, "run_times": {"this_property": ["Our DFT code, r²SCAN single point with density of states (4 atoms, 8×8×8 k-mesh, 3,150-point k-mesh for the density of states): 37 s on 4 vCPUs (AMD EPYC)."]}}